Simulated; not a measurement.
{"film": "amorphous In–Ga–Zn oxide (In:Ga:Zn = 1:3:6)", "defect": "one added H", "method": "Plane-wave PAW DFT in VASP 6.6.1, with the potentials In_d, Ga_d_GW, Zn, O and H, at 450 eV, in a periodic amorphous cell of about 72 metal atoms, made self-consistent at the one k-point (¼, ¼, ¼). Each run begins with a rough one in PBEsol, which in a charged cell gives a BRMIX warning, as it starts from neutral atoms. Every run is a single point at a structure that r²SCAN relaxed in our DFT code, in a cell that a learned potential had quenched. A defect's structure is a minimum from a search about one site. It needn't be the lowest there, nor its charge the stable one. The cell has one defect for about 100 O, and a uniform background cancels any charge. Its O are matched to the perfect film's by the least movement, which also names any vacant site, and a distance from the defect is from the nearest of that site and its H. r²SCAN and LAK are meta-GGAs, and HSE06 is a screened hybrid. A shift is a core electron's binding energy, as XPS sees it, less its element's mean in the perfect cell. An initial-state shift has no hole, and is that of the depth of r²SCAN's 1s level, for the metals too. A shift with the hole comes from the cost in total energy of taking an electron from one atom's O 1s, In 3d, Ga 2p or Zn 2p shell and out of the cell, while the valence electrons relax, without spin, and the atoms and the other core electrons are held. That cost less the 1s level's depth is set against its mean over eight O, or two atoms of that metal, drawn at random from the perfect cell, and the difference is added to the initial-state shift. A defect's cell is aligned with the perfect one on the levels of the half of the atoms that lie furthest from the defect. The atoms described are any hydroxyl's O, the nearest metal to any H on metal and, where electrons are trapped, the nearby metal or pair of metals whose spheres gain most s electrons in r²SCAN. Beside an H, those must also match the metals that hold the electrons in our DFT code. If that leaves no O or no metal, the most changed one is added, which is that within 4 Å whose 1s level the defect moves most, up or down. In, Ga and Zn count as bonded to O within 2.65, 2.35 and 2.5 Å, and to H within 2.45, 2.2 and 2.25, and H to O within 1.3.", "film's_making": "The film is modelled by 8 cubic, periodic and stoichiometric cells of 154 atoms, with no surface and no hydrogen of their own. A learned potential cooled each from a melt, at 10 K/ps from 1,900 to 700 K, at no pressure. r²SCAN relaxed the cells to zero pressure, though a cube keeps a shear stress of about 1 GPa, and aged them: it put a vacancy (neutral, and +2) or a proton at each O, or a hydride beside each metal atom, relaxed, undid that and relaxed again, and kept any form that was over 0.04 eV lower with no O–O or metal–metal bond. A wider search can still find lower ones. A sputtered or ALD film isn't made so, and its structure may differ.", "known_errors": "An initial-state shift can have the wrong sign beside a defect: in our first 450 or so defects, r²SCAN's hole added 0.4 to 1.0 eV at a hydroxyl, and took 0.3 to 1.0 eV from a metal with trapped electrons, 0.2 ± 0.1 from a hydride's metal and 0.1 ± 0.2 from an O beside a vacancy. Beside a charged defect that was alone, with no free carriers, the shifts would be roughly 0.2 eV higher for each positive charge and lower for each negative one, which can be 100% of them, and that isn't added. The few drawn atoms leave the zero of the shifts with a hole unsure by about 0.04 eV, or 8% of a shift of 0.5 eV. In five defects' cells, a cutoff of 600 eV or four k-points moved r²SCAN's shifts by at most 0.01 eV, or 2% of their mean size. Between gases, such shifts were within about 5% of those of PySCF with all electrons, though each metal had only two or three gases. No larger cell was tried, and no second code has repeated a film.", "lab_check": "Against hydroxyls' measured O 1s shifts in eight crystalline hydroxides and oxyhydroxides, r²SCAN's were 14% (0.16 eV) off on average, mostly too small, which passes our bar of 25%. LAK's and HSE06's were 12% off. In amorphous InGaZnO₄, ZnGa₂O₄ and ZnAl₂O₄, seven separations of O 1s from a metal's line, less the same in that metal's own oxide, were 92% (0.23 eV) off in r²SCAN, which misses that bar, though the sources themselves scatter by 0.1 to 0.3 eV. The shifts of metal–metal bonds in GaSe and InSe had the right sign and were 33% too small, but are too few for a test. No shift at a vacancy or a hydride was checked.", "series": "XPS shifts: added H atoms in amorphous In–Ga–Zn oxide (In:Ga:Zn = 1:3:6)", "cell": {"name": "cell 4, site 108", "atoms_with_no_defect": "In7 Ga21 Zn42 O84", "side_Å": 12.47, "film's_density_g/cm³": 5.44}, "charge": "+1", "hydrogen_is": "a hydroxyl", "atoms_within_4_Å_of_the_defect_or_described_below,_by_their_numbers_in_this_cell,_xyz_in_Å": "H 154: 0.00 0.00 0.00; O 123: 0.89 0.41 0.30; O 125: -1.20 -0.66 -0.66; Zn 32: 1.97 -1.22 1.04; Zn 65: 0.99 1.11 2.21; In 0: 2.18 0.77 -1.38; Zn 37: -0.74 -0.88 -2.45; O 124: 0.46 -2.36 1.40; Ga 18: -2.77 0.09 -0.20; O 79: -2.25 1.81 0.44; Zn 68: -0.86 2.75 -0.50; O 86: -0.51 0.07 2.92; O 140: 0.87 2.51 -1.47; O 108: 1.25 -0.99 -2.76; Zn 30: -1.91 1.28 2.33; O 97: 3.23 -0.88 -0.41; Ga 25: -0.37 -1.74 2.94; Zn 64: -0.10 -3.52 0.07; O 129: 2.42 -0.37 2.75; O 82: -1.14 0.71 -3.60; O 142: -0.58 2.66 2.85; Zn 35: -0.15 2.38 -3.21", "about_this_form": ["The perfect film here is a lower form of the cell, to which the search for this defect led, though the drawn atoms are the first form's.", "The film doesn't go back once this defect is undone, so its changes include a lasting rearrangement."], "atoms": [{"line": "O 1s of atom 123", "is": "a hydroxyl's O", "neighbours_(and_how_many_O_each_metal_has)": "Zn at 2.04 Å (5 O), Zn at 2.09 Å (4 O), In at 2.15 Å (6 O); H at 1.028 Å", "from_the_defect_Å": 1.03, "in_the_perfect_film": "Zn at 1.88 Å (4 O), Zn at 2.00 Å (5 O), Zn at 2.05 Å (4 O), In at 2.16 Å (6 O)", "moved_from_there_Å": 0.51, "initial-state_shift_in_r²SCAN_eV": 0.1, "of_which_the_change_from_the_perfect_film_eV": 0.47, "shift_with_the_hole_eV": {"r²SCAN": 0.47, "LAK": 0.56, "HSE06": 0.47}}, {"line": "In 3d of atom 0", "is": "the most changed metal within 4 Å", "neighbours": "O at 2.15, 2.18, 2.18, 2.18, 2.27 and 2.42 Å; nearest metal Zn at 3.14 Å", "from_the_defect_Å": 2.69, "in_the_perfect_film": "O at 2.05, 2.16, 2.17, 2.24, 2.29 and 2.52 Å; nearest metal Zn at 3.07 Å", "moved_from_there_Å": 0.09, "initial-state_shift_in_r²SCAN_eV": 0.67, "of_which_the_change_from_the_perfect_film_eV": 0.45, "shift_with_the_hole_eV": {"r²SCAN": 0.7, "LAK": 0.71, "HSE06": 0.72}}], "other_atoms_within_4_Å": {"columns": "the atom (and its neighbours), its distance from the defect in Å, its initial-state shift in r²SCAN, and the change in that from the perfect film, in eV", "rows": ["O 125 (GaZn, was GaZn2) 1.53 -0.59 -0.39", "Zn 32 (4 O) 2.54 -0.02 0.20", "Zn 65 (5 O) 2.66 -0.35 0.24", "Zn 37 (4 O) 2.70 0.04 -0.10", "O 124 (GaZn2) 2.78 -0.07 0.08", "Ga 18 (4 O) 2.78 -0.33 0.01", "O 79 (GaZn3) 2.92 0.08 0.13", "Zn 68 (4 O) 2.92 -0.01 0.18", "O 86 (GaZn2, was GaZn3) 2.97 -0.41 -0.12", "O 140 (InGaZn2) 3.04 0.49 0.29", "O 108 (InGa2Zn) 3.19 0.71 0.09", "Zn 30 (4 O) 3.27 -0.05 -0.01", "O 97 (InZn3, was InZn2) 3.38 0.24 0.91", "Ga 25 (4 O) 3.43 -0.10 -0.05", "Zn 64 (4 O) 3.52 0.34 0.08", "O 129 (GaZn2) 3.68 -0.47 0.11", "O 82 (Zn4) 3.84 0.36 -0.07", "O 142 (GaZn3) 3.95 -0.20 -0.10", "Zn 35 (4 O) 4.00 0.14 0.16"]}, "initial-state_shifts_in_r²SCAN_of_the_cell's_83_O_other_than_a_hydroxyl's": {"mean_change_from_the_perfect_film_of_the_10_within_4_Å_eV": 0.09, "greatest_eV": {"here": 0.95, "at_the_same_sites_in_the_perfect_film": 0.95}, "number_over_+0.8_eV": {"here": 1, "at_the_same_sites_in_the_perfect_film": 1}}, "rough_addition_to_the_shifts_beside_the_defect_if_it_were_alone,_with_no_background_or_free_carriers,_as_a_point_charge_in_the_film's_calculated_static_permittivity_eV": 0.23, "mean_seconds_for_one_hole_on_16_vCPUs,_with_the_last_two_starting_from_r²SCAN's_orbitals": {"the start in PBEsol": 218, "r²SCAN": 294, "LAK": 416, "HSE06": 2302}, "run_times": ["r²SCAN ground state, with core levels and field gradients, in VASP, 2 runs (154 to 155 atoms): 378 to 429 s each on 16 vCPUs (Intel Xeon).", "single points with a core hole in r²SCAN, then LAK, then HSE06, in VASP, 2 runs (155 atoms): 3,209 to 3,257 s each on 16 vCPUs (AMD EPYC).", "LAK ground state, with core levels and field gradients, in VASP (155 atoms): 852 s on 16 vCPUs (AMD EPYC).", "HSE06 ground state, with core levels and field gradients, in VASP (155 atoms): 2,729 s on 16 vCPUs (Intel Xeon)."]}